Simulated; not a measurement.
{"material": "Pnma PdSi(111) on Fm-3m NiSi₂(111)", "family": "joints between two conductors", "design": {"substrate": "NiSi2", "film": "PdSi", "fit": 1}, "method": "One abrupt interface between two stoichiometric slabs in vacuum, at 0 K, with the film strained to the substrate. Indices are on the axes of each space group's standard setting. Each crystal was relaxed beforehand in r²SCAN+rVV10 in VASP. The learned potential PET-MAD ranked its faces and endings, and with D3 chose the arrangement, and but for magnetic metals and some other magnets set the film's thinning and inner displacements and each slab's far face, which DFT holds as they are. r²SCAN+rVV10 in our DFT code (PAW, 480 eV, dipole correction) relaxed up to 6 Å on each side of the interface, and the same atoms of each slab alone, for up to three pairs of endings. The values are those of the pair with the highest work of separation less the cost of its two cuts, which is the potential's less what the bare slabs gain in DFT.", "check_against_measurements": {"summary": "The works were compared with published values for 30 pairs. The 6 pairs of solid elements, whose values rest on estimated surface energies, were 0.27 J/m² off (root mean square), but the 24 of a metal on a carbide, nitride or boride, mostly measured as liquid drops and then raised by 28% (the median by which the solid metals' calculated surface energies exceed their liquids' measured surface tensions), were 1.3 J/m² too high on average, and their differences hardly beat predicting none (1.15 against 1.26 J/m²). The work functions of 41 faces, nearly all of elements, were 0.31 eV off, and 0.11 eV too low on average. Works between other compounds, and the distance, are unchecked. About a fifth of the library was added after this comparison: most of its magnets, ordered alloys and semimetals, every crystal of over 24 atoms, and those with Pr, Nd or a noble gas.", "properties": {"work of separation": {"bar": "missed, with an error in a change of 1.18 J/m², against a bar of 0.45 and 1.44 for predicting no change", "least_change_taken_as_resolved": "1.45 J/m²"}, "contact potential": {"bar": "missed, with an error in a change of 0.41 eV, against a bar of 0.30 and 0.82 for predicting no change", "least_change_taken_as_resolved": "0.45 eV"}}}, "warnings": ["Nothing tests how far the two crystals would react in time, or whether this interface could be grown. Other faces, endings or oxygen contents can give very different values."], "substrate": {"formula": "NiSi2", "space_group": "Fm-3m", "lattice_lengths_A": [5.375, 5.375, 5.375], "face": "(111)", "cells_in_the_ending": 1, "outer_planes_before_relaxing": "Si, Ni at 0.8 Å, Si at 1.6 Å", "on_the_relaxed_bare_face": "each element's outermost atom lies at a depth of 0.0 Å for Si and 0.7 Å for Ni", "bare_work_function_eV": 4.65}, "film": {"formula": "PdSi", "space_group": "Pnma", "lattice_lengths_A": [5.599, 3.411, 6.148], "face": "(111)", "cells_in_the_ending": 1, "outer_planes_before_relaxing": "Pd₂, PdSi at 1.2 Å, PdSi₂ at 1.5 Å, Si at 1.8 Å", "on_the_relaxed_bare_face": "each element's outermost atom lies at a depth of 0.0 Å for Pd and 0.7 Å for Si", "note": "The lattice lengths are the unstrained crystal's, and the bare levels the strained film's.", "bare_work_function_eV": 4.54}, "fit": "2 cells of PdSi(111) on 7 of NiSi₂(111), with [1-10] along [1-21], in 87.6 Å² and 164 atoms; the film is strained by +0.7% and −2.6% in the plane and +0.9% along its normal", "values": {"work_of_separation_J_per_m2": 2.24, "shortest_distance_across_A": 2.28, "contact_potential_eV": -0.12}, "standard_errors": {}, "definitions": {"work_of_separation_J_per_m2": "The energy to part the interface into two relaxed slabs, with the film still strained.", "shortest_distance_across_A": "The shortest distance between an atom of the substrate and one of the film.", "contact_potential_eV": "The film's work function less the substrate's, on the bare faces that join."}, "search": ["the learned potential PET-MAD, with D3's dispersion, relaxed 48 placings of 3 pairs of endings, and has a work of separation of 2.52 J/m² for this one", "NiSi₂ ends, before relaxing and in one cell of its face, in Si, Ni at 0.8 Å, Si at 1.6 Å", "PdSi ends, before relaxing and in one cell of its face, in Pd₂, PdSi at 1.2 Å, PdSi₂ at 1.5 Å, Si at 1.8 Å"], "other_endings": ["in the same DFT with PdSi ending in Pd, PdSi at 0.9 Å, PdSi₂ at 1.2 Å, Si at 1.6 Å (the cut goes through a plane of Pd₂, and leaves it partly filled, with Pd), which ranks 0.09 J/m² behind: contact potential +0.21 eV and work of separation 2.07 J/m², with a bare work function of 4.87 eV for PdSi and Pd–Si nearest across (its joined cell's furthest atom, of Pd, moved 0.50 Å)", "in the same DFT with PdSi ending in PdSi, PdSi₂ at 0.4 Å, Si at 0.8 Å, Pd₂ at 1.7 Å, which ranks 0.18 J/m² behind: contact potential +0.22 eV and work of separation 2.06 J/m², with a bare work function of 4.88 eV for PdSi and Si–Si nearest across (its joined cell's furthest atom, of Si, moved 0.39 Å)"], "bonding": "shortest distance across 2.28 Å (Pd–Si, the film's atom first); contacts within 1.17 times their covalent radii and 0.7 Å of both atoms' shortest: Pd–Si 11.4 per nm² at 2.28–2.90 Å, Si–Si 1.1 per nm² at 2.46 Å, Si–Ni 1.1 per nm² at 2.52 Å, Pd–Ni 6.9 per nm² at 2.53–2.91 Å", "structure": {"cell_A": [[0.0, 6.582, 0.0], [-13.301, -3.291, 0.0], [0.0, 0.0, 38.4]], "symbols": "Si Ni Si Si Ni Si Si Ni Si Si Ni Si Si Ni Si Si Ni Si Si Ni Si Si Ni Si Si Ni Si Si Ni Si Si Ni Si Si Ni Si Si Ni Si Si Ni Si Si Ni Si Si Ni Si Si Ni Si Si Ni Si Si Ni Si Si Ni Si Si Ni Si Si Ni Si Si Ni Si Si Ni Si Si Ni Si Si Ni Si Si Ni Si Si Ni Si Si Pd Si Si Pd Si Pd Pd Si Pd Si Si Pd Si Pd Pd Si Pd Si Si Pd Si Pd Pd Si Pd Si Si Pd Si Pd Pd Si Pd Si Si Pd Si Pd Pd Si Pd Si Si Pd Si Pd Pd Si Pd Si Si Pd Si Pd Pd Si Pd Si Si Pd Si Pd Pd Si Pd Si Si Pd Si Pd Pd Si Pd Si Si Pd Si Pd Pd", "substrate_atoms": 84, "positions_from_the_learned_potential_A": [[-11.4, 2.2, 7.11], [-11.4, 0.0, 7.87], [-9.5, 1.1, 8.59], [-11.4, 0.0, 10.16], [-9.5, 1.1, 10.95], [-11.4, 2.2, 11.7], [-9.5, 1.1, 13.26], [-11.4, 2.21, 14.04], [-11.39, -0.0, 14.76], [-11.41, 2.25, 16.37], [-11.3, -0.01, 17.01], [-9.36, 1.08, 17.65], [-7.6, 2.2, 7.11], [-7.6, 0.0, 7.87], [-5.7, 1.1, 8.59], [-7.6, 0.0, 10.16], [-5.7, 1.1, 10.95], [-7.6, 2.2, 11.7], [-5.69, 1.09, 13.26], [-7.59, 2.21, 14.02], [-7.58, -0.02, 14.7], [-7.56, 2.21, 16.36], [-7.55, -0.06, 16.88], [-5.78, 1.01, 18.06], [-9.5, -1.09, 7.11], [-9.5, 3.3, 7.87], [-7.6, 4.39, 8.59], [-9.5, 3.29, 10.16], [-7.6, 4.39, 10.95], [-9.5, -1.1, 11.7], [-7.6, 4.38, 13.25], [-9.5, -1.11, 13.99], [-9.49, 3.3, 14.8], [-9.47, -1.15, 16.32], [-9.5, 3.3, 17.14], [-7.61, 4.41, 17.98], [-3.8, 2.2, 7.11], [-3.8, 0.0, 7.87], [-1.9, 1.1, 8.59], [-3.8, 0.0, 10.16], [-1.9, 1.1, 10.95], [-3.8, 2.2, 11.7], [-1.9, 1.11, 13.26], [-3.8, 2.2, 14.04], [-3.82, -0.0, 14.78], [-3.77, 2.2, 16.41], [-3.87, 0.01, 17.02], [-2.01, 1.12, 17.96], [-5.7, -1.09, 7.11], [-5.7, 3.3, 7.87], [-3.8, 4.39, 8.59], [-5.7, 3.29, 10.16], [-3.8, 4.39, 10.95], [-5.7, -1.1, 11.7], [-3.79, 4.38, 13.25], [-5.69, -1.13, 14.0], [-5.69, 3.28, 14.84], [-5.69, -1.18, 16.35], [-5.7, 3.23, 17.18], [-3.8, 4.36, 17.88], [-0.0, 2.2, 7.11], [-0.0, 0.0, 7.87], [-11.4, -2.19, 8.59], [-0.0, 0.0, 10.16], [-11.4, -2.19, 10.95], [-0.0, 2.2, 11.7], [-11.41, -2.19, 13.25], [-0.0, 2.2, 14.04], [-0.02, -0.0, 14.81], [-13.3, -1.09, 16.41], [-0.06, 0.01, 17.1], [-11.45, -2.15, 17.94], [-1.9, 5.49, 7.11], [-1.9, 3.3, 7.87], [-0.0, 4.39, 8.59], [-1.9, 3.29, 10.16], [-0.0, 4.39, 10.95], [-1.9, 5.49, 11.7], [-0.0, 4.39, 13.27], [-1.91, 5.49, 14.0], [-1.9, 3.3, 14.81], [-1.94, 5.53, 16.34], [-1.85, 3.38, 17.08], [-13.06, 1.05, 17.8], [-7.38, 4.4, 31.29], [-5.66, 2.73, 31.03], [-11.3, 2.05, 31.05], [-10.68, -0.33, 31.08], [-9.62, 3.73, 30.78], [-7.99, 1.94, 30.62], [-8.48, -0.37, 29.96], [-5.86, -1.29, 29.47], [-6.32, 2.86, 28.77], [-11.23, 2.8, 28.53], [-10.34, 0.35, 28.46], [-9.43, -2.14, 28.44], [-8.56, 1.98, 28.13], [-6.88, 0.28, 28.01], [-7.33, 4.44, 27.19], [-11.31, -1.36, 26.94], [-5.14, 1.15, 26.17], [-10.07, 1.08, 25.94], [-9.21, -1.36, 25.75], [-8.26, 2.71, 25.78], [-7.4, 0.26, 25.59], [-5.68, 5.13, 25.35], [-6.14, 2.7, 24.59], [-10.13, 3.46, 24.28], [-10.55, 1.06, 23.51], [-8.88, -0.66, 23.34], [-8.02, 3.45, 23.06], [-7.08, 0.97, 23.1], [-6.23, -1.5, 22.97], [-11.15, -1.57, 22.72], [-11.58, 2.55, 21.92], [-8.9, 1.71, 21.57], [-9.44, -0.82, 20.96], [-7.69, 4.08, 20.52], [-6.71, 1.8, 20.47], [-5.95, -0.83, 20.62], [-11.64, -1.69, 20.31], [-9.88, 3.18, 19.6], [-10.61, 0.8, 19.57], [-7.84, 0.03, 19.37], [-0.73, 2.76, 31.29], [-12.31, -2.21, 31.03], [-4.65, 0.41, 31.05], [-4.03, 4.6, 31.08], [-2.96, 2.09, 30.78], [-1.33, 0.3, 30.62], [-1.83, 4.57, 29.96], [-12.51, 0.35, 29.47], [-12.97, -2.08, 28.77], [-4.58, 1.15, 28.53], [-3.68, 5.29, 28.46], [-2.77, 2.8, 28.44], [-1.91, 0.33, 28.13], [-0.22, 5.21, 28.01], [-0.68, 2.8, 27.19], [-4.66, 3.58, 26.94], [-11.79, 2.8, 26.17], [-3.42, -0.56, 25.94], [-2.56, 3.58, 25.75], [-1.61, 1.06, 25.78], [-0.75, 5.2, 25.59], [-12.33, 0.2, 25.35], [-12.79, -2.24, 24.59], [-3.49, 1.84, 24.27], [-3.97, -0.6, 23.55], [-2.25, 4.28, 23.31], [-1.34, 1.87, 23.21], [-0.39, 5.89, 23.13], [-12.83, 0.21, 23.04], [-4.52, 3.39, 22.6], [-4.95, 0.99, 21.95], [-2.31, 0.15, 21.81], [-2.8, 4.26, 20.9], [-1.02, 2.54, 20.89], [-0.19, 0.19, 20.62], [-12.73, 0.91, 20.46], [-4.95, 3.39, 19.96], [-3.12, 1.75, 20.02], [-3.9, -0.51, 19.58], [-1.3, 5.25, 19.21]], "relaxed_positions_A": [[-11.4, 2.2, 7.11], [-11.4, 0.0, 7.87], [-9.5, 1.1, 8.59], [-11.4, 0.0, 10.16], [-9.5, 1.1, 10.95], [-11.4, 2.2, 11.7], [-9.5, 1.11, 13.28], [-11.4, 2.22, 14.04], [-11.39, 0.0, 14.79], [-11.39, 2.26, 16.39], [-11.3, 0.01, 17.03], [-9.36, 1.07, 17.71], [-7.6, 2.2, 7.11], [-7.6, 0.0, 7.87], [-5.7, 1.1, 8.59], [-7.6, 0.0, 10.16], [-5.7, 1.1, 10.95], [-7.6, 2.2, 11.7], [-5.69, 1.09, 13.28], [-7.59, 2.21, 14.04], [-7.58, -0.02, 14.72], [-7.55, 2.21, 16.4], [-7.54, -0.05, 16.9], [-5.76, 1.01, 18.03], [-9.5, -1.09, 7.11], [-9.5, 3.3, 7.87], [-7.6, 4.39, 8.59], [-9.5, 3.29, 10.16], [-7.6, 4.39, 10.95], [-9.5, -1.1, 11.7], [-7.59, 4.38, 13.25], [-9.5, -1.11, 14.0], [-9.49, 3.31, 14.85], [-9.47, -1.14, 16.35], [-9.48, 3.31, 17.18], [-7.6, 4.42, 18.0], [-3.8, 2.2, 7.11], [-3.8, 0.0, 7.87], [-1.9, 1.1, 8.59], [-3.8, 0.0, 10.16], [-1.9, 1.1, 10.95], [-3.8, 2.2, 11.7], [-1.9, 1.11, 13.27], [-3.8, 2.21, 14.04], [-3.82, 0.0, 14.81], [-3.77, 2.21, 16.41], [-3.85, 0.02, 17.06], [-1.97, 1.14, 17.96], [-5.7, -1.09, 7.11], [-5.7, 3.3, 7.87], [-3.8, 4.39, 8.59], [-5.7, 3.29, 10.16], [-3.8, 4.39, 10.95], [-5.7, -1.1, 11.7], [-3.78, 4.38, 13.25], [-5.68, -1.14, 14.01], [-5.69, 3.28, 14.89], [-5.67, -1.16, 16.37], [-5.69, 3.25, 17.22], [-3.77, 4.36, 17.93], [-0.0, 2.2, 7.11], [-0.0, 0.0, 7.87], [-11.4, -2.19, 8.59], [-0.0, 0.0, 10.16], [-11.4, -2.19, 10.95], [-0.0, 2.2, 11.7], [-11.41, -2.19, 13.26], [-0.0, 2.2, 14.05], [-0.02, 0.01, 14.85], [-13.29, -1.08, 16.44], [-0.04, 0.02, 17.14], [-11.43, -2.14, 17.96], [-1.9, 5.49, 7.11], [-1.9, 3.3, 7.87], [-0.0, 4.39, 8.59], [-1.9, 3.29, 10.16], [-0.0, 4.39, 10.95], [-1.9, 5.49, 11.7], [0.0, 4.4, 13.28], [-1.91, 5.5, 14.0], [-1.9, 3.31, 14.84], [-1.92, 5.54, 16.35], [-1.85, 3.37, 17.09], [-13.08, 1.06, 17.81], [-7.43, 4.45, 31.39], [-5.71, 2.78, 31.13], [-11.35, 2.1, 31.14], [-10.72, -0.29, 31.18], [-9.66, 3.78, 30.87], [-8.03, 1.99, 30.72], [-8.53, -0.32, 30.06], [-5.91, -1.25, 29.56], [-6.37, 2.9, 28.87], [-11.28, 2.84, 28.62], [-10.38, 0.4, 28.56], [-9.47, -2.09, 28.54], [-8.61, 2.03, 28.23], [-6.92, 0.32, 28.11], [-7.38, 4.49, 27.29], [-11.36, -1.31, 27.03], [-5.19, 1.2, 26.27], [-10.12, 1.13, 26.03], [-9.26, -1.32, 25.85], [-8.31, 2.75, 25.87], [-7.45, 0.31, 25.69], [-5.73, 5.18, 25.45], [-6.19, 2.74, 24.69], [-10.16, 3.49, 24.36], [-10.57, 1.09, 23.59], [-8.91, -0.66, 23.41], [-8.05, 3.5, 23.13], [-7.09, 0.97, 23.2], [-6.24, -1.49, 23.04], [-11.18, -1.58, 22.78], [-11.64, 2.55, 21.97], [-8.92, 1.75, 21.7], [-9.43, -0.79, 21.01], [-7.72, 4.06, 20.53], [-6.76, 1.79, 20.57], [-5.97, -0.87, 20.67], [-11.63, -1.69, 20.36], [-9.9, 3.18, 19.65], [-10.61, 0.83, 19.64], [-7.8, 0.04, 19.41], [-0.78, 2.8, 31.39], [-12.36, -2.16, 31.13], [-4.7, 0.45, 31.14], [-4.07, 4.65, 31.18], [-3.01, 2.13, 30.87], [-1.38, 0.34, 30.72], [-1.88, 4.62, 30.06], [-12.56, 0.4, 29.56], [-13.02, -2.03, 28.87], [-4.63, 1.2, 28.62], [-3.73, 5.34, 28.56], [-2.82, 2.84, 28.54], [-1.96, 0.38, 28.23], [-0.27, 5.26, 28.11], [-0.73, 2.84, 27.29], [-4.71, 3.63, 27.03], [-11.84, 2.84, 26.27], [-3.47, -0.52, 26.03], [-2.61, 3.62, 25.85], [-1.66, 1.11, 25.87], [-0.8, 5.24, 25.69], [-12.38, 0.24, 25.45], [-12.84, -2.19, 24.69], [-3.52, 1.87, 24.36], [-3.99, -0.57, 23.64], [-2.29, 4.3, 23.4], [-1.37, 1.89, 23.27], [-0.42, 5.89, 23.23], [-12.85, 0.22, 23.1], [-4.57, 3.36, 22.66], [-4.96, 0.99, 22.0], [-2.32, 0.13, 21.88], [-2.82, 4.24, 20.96], [-1.05, 2.51, 20.95], [-0.22, 0.2, 20.64], [-12.74, 0.85, 20.53], [-4.97, 3.34, 20.0], [-3.13, 1.71, 20.05], [-3.91, -0.54, 19.64], [-1.31, 5.19, 19.29]], "largest_force_eV_per_A": 0.024}, "run_times": ["structure search with the learned potential PET-MAD and D3 (164 atoms): 454 s on 16 vCPUs (AMD EPYC).", "r²SCAN+rVV10 relaxation of a slab in our DFT code, 7 runs (80 to 164 atoms): 97 to 1,000 s each on 16 vCPUs (AMD EPYC).", "r²SCAN+rVV10 single point of a slab in our DFT code, 7 runs (80 to 164 atoms): 87 to 612 s each on 16 vCPUs (AMD EPYC, Intel Xeon)."]}